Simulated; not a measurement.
{"formula": "La2YAg2", "space_group": "P2_1/m", "property": "orbital make-up of the electronic states", "method": {"name": "r²SCAN, with Löwdin's projections of the states", "program": "our DFT code", "known_error": "In our tests on 61 crystals, our DFT code and VASP agreed within 0.05 eV on a centre and 1 point on a share nine times in ten, but another choice of orbitals often changes a share by 10 to 60% of itself, and typically moves a centre by 0.1 eV, or by 0.3 for an early metal's d and 0.7 for a metal's p."}, "notes": ["Our DFT code projects the states on free atoms' orbitals, made orthogonal by Löwdin's method, and our own script averages over energy, so counts and shares are approximate.", "A shell's centre is the mean energy of the middle 80% of its filled states, over all its element's atoms, and its marks are the means around their 10% and 90% points. Its count includes its share of the bonds, so a formally empty shell has one too.", "Energies are from the Fermi level, and states are counted down to −12 eV, or −17 for La 5d and Y 4d. A shell may have gaps between its marks, so its centre is a mean and needn't be a level. Weight in a distant band can pull a mark far out, and the centre too.", "Densities of states are of both spins, and are converged to about 5%, except beside narrow peaks and in dips. Those at the Fermi level are averaged over about 0.1 eV, so beside a steep edge they take in its tail.", "The rest of the states lies in shells that aren't named, such as most elements' outer s, or in no orbital, as between the atoms. Most metals' empty p shells aren't projected on, so their neighbours' counts and shares take in part of that weight.", "The d shells of La and Y are wide enough to take in part of the neighbours' states, so their weight in the filled states and at the Fermi level can be too high.", "The f shell of La is empty in the free atom, so its count is mixed in from other states, and its weight in the filled states and at the Fermi level depends much on the projection."], "structure": {"cell": {"a": 6.686, "b": 5.084, "c": 8.815, "beta": 109.26}, "sites": [["La", "2e", 0.0932, 0.25, 0.373], ["La", "2e", 0.1211, 0.25, 0.9571], ["Y", "2e", 0.5406, 0.25, 0.761], ["Ag", "2e", 0.6089, 0.25, 0.4419], ["Ag", "2e", 0.6286, 0.25, 0.1134]], "relaxed_in": "r²SCAN", "starting_structure": "a calculated one from the Alexandria database"}, "values": {"filled_shells": {"La 5d": {"electrons_per_atom": 2.4, "centre_eV": -1.13, "lower_mark_eV": -3.9, "upper_mark_eV": -0.2}, "La 4f": {"electrons_per_atom": 0.1, "centre_eV": -0.95, "lower_mark_eV": -4.5, "upper_mark_eV": -0.1}, "Y 4d": {"electrons_per_atom": 2.0, "centre_eV": -1.48, "lower_mark_eV": -5.1, "upper_mark_eV": -0.2}, "Ag 4d": {"electrons_per_atom": 9.7, "centre_eV": -5.18, "lower_mark_eV": -5.6, "upper_mark_eV": -4.7}}, "states_at_the_fermi_level_per_eV_per_atom": 0.91, "mean_states_per_eV_per_atom_in_ranges_from_the_fermi_level": {"−1.5 to 0 eV": 0.87, "−0.3 to 0 eV": 0.99, "0 to 0.3 eV": 0.78, "0 to 1.5 eV": 1.06}, "shares_at_the_fermi_level_percent": {"La 5d": 46, "Y 4d": 25, "La 4f": 5, "Ag 4d": 2, "the rest": 21}, "states_at_the_fermi_level_per_eV_per_atom_of_its_element": {"La 5d": 1.05, "La 4f": 0.12, "Y 4d": 1.12, "Ag 4d": 0.054}}, "ground_state": {"method": "r²SCAN", "program": "our DFT code", "energy_above_hull_meV_per_atom": 37, "magnetic_order": "none"}, "notes_on_the_results": {"notes": ["Within 1.5 eV of the Fermi level the density of states, per eV and atom and averaged over about 0.1 eV, is highest (1.66) at the upper end of that range. Within 1.5 eV of the Fermi level it is lowest (0.40) at the lower end of that range."]}, "run_times": {"this_property": ["Our DFT code, r²SCAN single point with density of states (10 atoms, 210 k-points, 1,144-point k-mesh for the density of states): 37 s on 16 vCPUs (AMD EPYC)."]}}